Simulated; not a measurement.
{"formula": "BaCaPdAg", "space_group": "R3m", "property": "relaxed structure and formation energy", "method": {"name": "r²SCAN", "program": "dft", "known_error": "On alloys and other crystals with few anions or none in our tests, it missed measured formation enthalpies by 0.05 eV per atom and volumes by 1.5% on average. Its competing phases and elements may have used any of our builds. Put on one zero, their energies agreed within 0.13 meV per atom in nine of ten, but about one magnetic run in fifty ended in another state."}, "notes": ["A learned potential took the relaxation's first steps, and DFT finished it. No distortion of lower symmetry was looked for, except any that an order of spins or orbitals brings, so the crystal may be unstable against one.", "The hull is built from a list of measured and predicted phases of these elements, in the same method. Most of those were relaxed by a learned potential and then loosely by DFT, which in a few left the potential's cell as it was.", "In our tests the cohesive energies of 22 transition metals missed by 0.4 eV per atom on average, and a compound carries its elements' errors in proportion.", "The states at the Fermi level are averaged over about 0.1 eV.", "The formation energy is relative to bcc Ba, fcc Ca, fcc Pd (ferromagnetic in r²SCAN, unlike the real metal; the moments lower that metal by about 10 meV per Pd atom) and fcc Ag.", "Our list of phases has no other structure of this formula, so none was compared."], "structure": {"cell": {"a": 5.009, "c": 16.578}, "sites": [["Ba", "3a", 0, 0, 0], ["Ca", "3a", 0, 0, 0.492], ["Pd", "3a", 0, 0, 0.8007], ["Ag", "3a", 0, 0, 0.2093]], "relaxed_in": "r²SCAN", "before_relaxation": {"source": "a calculated one from the Alexandria database", "space_group": "R3m", "cell": {"a": 5.042, "c": 16.616}, "sites": [["Ba", "3a", 0, 0, 0], ["Ca", "3a", 0, 0, 0.4917], ["Pd", "3a", 0, 0, 0.7968], ["Ag", "3a", 0, 0, 0.2107]]}}, "values": {"formation_energy_eV_per_atom": -0.398, "energy_above_hull_meV_per_atom": 79, "cohesive_energy_eV_per_atom": 3.17, "band_gap_eV": 0.0, "states_at_fermi_level_per_eV_per_atom": 0.45, "unenhanced_sommerfeld_coefficient_mJ_per_K2_per_mol_of_atoms": 1.05, "density_g_per_cm3": 5.42, "volume_Å3_per_atom": 30.02, "magnetic_order": "none", "dimensions_of_bonding": 3, "is_polar": true, "nearest_neighbours_Å": {"Ca–Pd": 2.92, "Ca–Ag": 3.01, "Ba–Pd": 3.3}, "neighbours": {"Ba": "4 Pd (1 at 3.30 and 3 at 3.65 Å), 4 Ag (1 at 3.47 and 3 at 3.55 Å) and 6 Ca (3 at 3.91 and 3 at 4.09 Å)", "Ca": "3 Pd at 2.92 Å, 3 Ag at 3.01 Å and 6 Ba (3 at 3.91 and 3 at 4.09 Å)", "Pd": "3 Ca at 2.92 Å, 3 Ag at 3.15 Å and 4 Ba (1 at 3.30 and 3 at 3.65 Å)", "Ag": "3 Ca at 3.01 Å, 3 Pd at 3.15 Å and 4 Ba (1 at 3.47 and 3 at 3.55 Å)"}, "lowest_mixture_of_other_formulas": [{"formula": "Ba2Ca3Pd4", "space_group": "P2_1/c", "share_of_atoms": 0.375, "formation_energy_eV_per_atom": -0.614, "structure_is_from": "Alexandria"}, {"formula": "BaAg2", "space_group": "P6/mmm", "share_of_atoms": 0.25, "formation_energy_eV_per_atom": -0.291, "structure_is_from": "the Materials Project"}, {"formula": "Ca3Pd2", "space_group": "R-3", "share_of_atoms": 0.208, "formation_energy_eV_per_atom": -0.621, "structure_is_from": "the Materials Project"}, {"formula": "BaAg", "space_group": "Pnma", "share_of_atoms": 0.167, "formation_energy_eV_per_atom": -0.267, "structure_is_from": "the Materials Project"}], "energy_above_that_mixture_meV_per_atom": 79}, "notes_on_the_results": {"notes": ["The BaAg₂ in the mixture lies 7 meV per atom below a measured form, which is in space group Imma (COD 2009180).", "No lower state came from starting with parallel spins."]}, "run_times": {"relaxation_and_ground_state": ["The learned potential PET-MAD, first guess at the structure, which DFT may not use (4 atoms): 9 s on 4 vCPUs (Intel Xeon).", "r²SCAN single point, 4 runs (4 atoms): from 7 s (245 k-points, light settings) to 12 s (245 k-points, spin-polarised, light settings) on 4 vCPUs (AMD EPYC), summing to 38 s.", "r²SCAN relaxation (4 atoms, 432 k-points, 4 steps): 18 s on 4 vCPUs (AMD EPYC).", "r²SCAN relaxation (4 atoms, 1,936 k-points, 5 steps): 20 s on 16 vCPUs (AMD EPYC).", "r²SCAN single point with band energies (4 atoms, 432 k-points, bands at 209 k-points): 18 s on 4 vCPUs (AMD EPYC).", "Together these used 11 vCPU-minutes."]}}